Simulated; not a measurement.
{"formula": "RuZn4", "space_group": "I4/m", "property": "electric field gradients and quadrupole couplings", "method": {"name": "r²SCAN", "program": "dft", "known_error": "In our tests on 74 crystals, none a known magnet or with a U, 83 quadrupole couplings lay typically 10% from the measured ones, but small ones can be far off, and in four salts with nearly degenerate d orbitals Fe's Mössbauer splittings were mostly 1.6 to 3 times too large."}, "notes": ["The gradients are for atoms at rest. Vzz is the tensor's principal value of largest size. A coupling is the size of eQVzz/h, for the isotope's tabulated quadrupole moment Q (Stone, IAEA, INDC(NDS)-0833, 2021).", "The gradients are those of the magnetic state, whose order, uneven filling of the orbitals or slight distortion can give a site a gradient or an asymmetry that the structure's symmetry forbids. Where it makes a site's atoms differ, the largest is given. An NQR line leaves out the hyperfine field of that order, which would split it."], "caution": "Some of these results are doubtful; see the notes after them.", "values": {"sites": {"Ru": {"Vzz_1e21_V_per_m2": 7.08, "asymmetry": 0.0, "isotope": "101Ru", "quadrupole_coupling_size_MHz": 78.7, "highest_NQR_line_MHz": 23.6}, "Zn": {"Vzz_1e21_V_per_m2": 5.34, "asymmetry": 0.95, "Vzz_axis": "at right angles to c", "isotope": "67Zn", "quadrupole_coupling_size_MHz": 15.8, "highest_NQR_line_MHz": 4.2}}}, "structure": {"cell": {"a": 6.282, "c": 3.452}, "sites": [["Ru", "2a", 0, 0, 0], ["Zn", "8h", 0.2028, 0.3959, 0]], "relaxed_in": "r²SCAN", "starting_structure": "a calculated one from the Alexandria database"}, "ground_state": {"method": "r²SCAN", "program": "dft", "energy_above_hull_meV_per_atom": 81, "magnetic_order": "ferromagnetic", "kind_of_order_is_decided_in_this_method": false}, "notes_on_the_results": {"notes": ["At Ru, a coarser mesh of k-points may change the gradient by up to a quarter, or by 0.04 × 10²¹ V/m² where it is small.", "Where the asymmetry is near 1, Vzz's sign and axis say little.", "The remaining notes are on the crystal's structure and ground state.", "The magnetic order is undecided, since the lowest states are too close to rank with confidence. DFT often gives a metal weak moments that the real one lacks, so this one's may not be real."]}, "run_times": {"this_property": ["r²SCAN single point with electric field gradients, 2 runs (5 atoms, spin-polarised): 29 s (2,916 k-points) and 71 s (6,000 k-points) on 16 vCPUs."]}}